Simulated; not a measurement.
{"formula": "Sr2MgAsP", "space_group": "Cmc2_1", "property": "piezoelectric response", "method": {"name": "r²SCAN+rVV10, from the Berry phases and stresses of strained cells, the Born charges and the vibrations at Γ, at 0 K, with the response to a field in r²SCAN", "program": "dft", "known_error": "In our tests of r²SCAN on three crystals like wurtzite, d₃₃ was 2 to 20% from the measured one, and a soft crystal's coefficients, or those whose electrons' and atoms' parts largely cancel, can be much further off."}, "notes": ["The coefficients are the independent ones of one domain, in Voigt's notation, with x along a and y in the plane of a and b. e is for a held strain, and d for a free crystal. Both change sign in the inverted crystal.", "The remaining notes are on the crystal's structure and ground state.", "The gap in r²SCAN+rVV10 is typically 20 to 30% too narrow, by our tests."], "values": {"largest_longitudinal_e_C_per_m2": 0.36, "largest_longitudinal_d_pC_per_N": 7.4, "largest_shear_d_pC_per_N": 15.0, "size_of_hydrostatic_d_pC_per_N": 0.7, "largest_longitudinal_g_mV_m_per_N": 59.3, "largest_thickness_coupling_k2_percent": 1.3, "largest_shear_thickness_coupling_k2_percent": 4.0, "largest_clamped_film_e31f_C_per_m2": 0.5, "largest_harvesting_figure_GPa": 2.1, "e_C_per_m2": {"e15": 0.01, "e24": -0.35, "e31": 0.14, "e32": -0.37, "e33": 0.31}, "d_pC_per_N": {"d15": 0.3, "d24": -13.2, "d31": 1.5, "d32": -8.2, "d33": 7.4}, "elastic_constants_GPa": {"C11": 102, "C12": 27.9, "C13": 28.9, "C22": 78.1, "C23": 30.9, "C33": 69.9, "C44": 26.4, "C55": 39.4, "C66": 36.3}}, "structure": {"cell": {"a": 4.363, "b": 16.485, "c": 7.674}, "sites": [["Sr", "4a", 0, 0.0396, 0], ["Sr", "4a", 0, 0.2067, 0.3433], ["Mg", "4a", 0, 0.4039, 0.1506], ["As", "4a", 0, 0.4388, 0.7984], ["P", "4a", 0, 0.1701, 0.7307]], "relaxed_in": "r²SCAN+rVV10", "starting_structure": "a calculated one from the Open Quantum Materials Database"}, "ground_state": {"method": "r²SCAN+rVV10", "program": "dft", "energy_above_hull_meV_per_atom": 0, "magnetic_order": "none"}, "notes_on_the_results": {"notes": ["The longitudinal e is largest in size along (x, y, z) = (0.00, 0.86, 0.51), at −0.36 C/m². Of that, +0.05 comes from the electrons with the atoms held, and −0.41 from the atoms' shifts.", "A plate's most nearly longitudinal thickness vibration has a coupling k² of up to 1.3%, with the plate's normal along (x, y, z) = (0.00, 0.86, 0.51). Along it, the static permittivity with the cell held is 13.9, and the stiffness against stretching is 80 GPa. A shear thickness vibration's k² is up to 4.0%, with the normal along (x, y, z) = (0.00, 0.49, 0.87). Its motion is along (x, y, z) = (0.00, 0.83, −0.56), with an e of 0.34 C/m² in size and a stiffness at zero field of 22.6 GPa. The static permittivity along that normal is 13.7.", "In a film that its substrate holds in the plane, the transverse coefficient e₃₁,f, which is the charge on its faces for a stretch in the plane, is up to 0.50 C/m² in size, with the film's normal along c. With that normal, e₃₁,f is −0.50 C/m² for a stretch along (x, y, z) = (0.00, 1.00, 0.00), against +0.01 for one across that. Of the −0.50, +0.03 comes from the electrons with the atoms held, and −0.53 from the atoms' shifts, to which the vibration at 236 cm⁻¹ (79% P and 15% Mg, by kinetic energy) gives −0.37. The harvesting figure e₃₁,f²/ε is up to 2.1 GPa, with the normal along c, where the film's relative permittivity is 13.7.", "In size, the largest longitudinal d is 7.4 pC/N, along c. The largest voltage coefficient g of a plate with electrodes on its faces, which is d over the free crystal's permittivity, both along its normal, is 59.3 mV m/N, along c. The largest shear coefficient of any cut is 15.0 pC/N in size, with the field along (x, y, z) = (0.00, 0.51, 0.86), and the shear in a plane that contains the field. The hydrostatic coefficient, which is the polarisation that an equal pressure on all sides gives, is 0.7 pC/N in size. For a field along the polar axis, in whichever sense gives the larger result, the least of the three principal strain coefficients is −7.4 pC/N."]}, "run_times": {"this_property": ["r²SCAN+rVV10 finite-difference Γ-point phonons with their ground state (10 atoms, 48 k-points): 69 s on 16 vCPUs (AMD EPYC).", "r²SCAN DFPT permittivity and Born charges with their ground state (10 atoms, 48 k-points, 162-point k-mesh for the density and further k-points of its own for the field's response): 62 s on 16 vCPUs (AMD EPYC).", "r²SCAN+rVV10 single point with Berry-phase polarisation, 7 runs (10 atoms, 320 k-points): 12 to 22 s each on 16 vCPUs (AMD EPYC), summing to 2.0 min.", "Together these used 68 vCPU-minutes."]}}